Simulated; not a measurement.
{"formula": "Pd2CuAu3", "space_group": "Cmmm", "property": "Bader charges", "method": {"name": "r²SCAN, with Bader's analysis of the density", "program": "our DFT code", "known_error": "In our tests on over 100 crystals, our DFT code's and VASP's mean charges of an element differed by 0.01 e in the median, and by about 0.3 e at most, in perchlorates, where our DFT code's match a calculation with all the electrons."}, "notes": ["Sites are numbered by element in the order of the structure's list, and are given only where an element's atoms differ by 0.05 e or more.", "A Bader charge is not an oxidation state: in a salt it's usually smaller, and in an alloy it also counts how the atoms share the space.", "Our own script averages the atoms' charges, and gives any maximum of the density on a bond between two like atoms of a non-metal or metalloid to those atoms.", "Electrons between the atoms, as in an electride, count as an atom's unless the density has a maximum there.", "The values leave out spin–orbit coupling."], "structure": {"cell": {"a": 4.047, "b": 12.139, "c": 7.644}, "sites": [["Pd", "2a", 0, 0, 0], ["Pd", "2d", 0, 0, 0.5], ["Pd", "4i", 0, 0.3329, 0], ["Cu", "4j", 0, 0.3354, 0.5], ["Au", "4l", 0, 0.5, 0.2542], ["Au", "8n", 0, 0.1692, 0.2613]], "relaxed_in": "r²SCAN", "starting_structure": "a calculated one from the Alexandria database"}, "values": {"mean_charges_e": {"Pd": 0.04, "Cu": 0.41, "Au": -0.16}, "charges_of_unlike_sites_e": {"Pd1": 0.05, "Pd2": 0.0, "Pd3": 0.05}, "mean_basin_volumes_Å3": {"Pd": 15.1, "Cu": 11.1, "Au": 17.5}}, "ground_state": {"method": "r²SCAN", "program": "our DFT code", "energy_above_hull_meV_per_atom": 20, "magnetic_order": "none"}, "run_times": {"this_property": ["Our DFT code, r²SCAN single point with Bader charges (12 atoms, 480 k-points): 12 s on 16 vCPUs (AMD EPYC)."]}}